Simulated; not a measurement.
{"material": "amorphous Hf₀.₈Zn₀.₂O₁.₈ on GaN", "family": "amorphous insulators on GaN and silicon carbide", "design": {"channel": "GaN", "host": "Hf", "guest": "Zn", "share": 0.2, "nitrogen": 0}, "what": "one cell of amorphous Hf₀.₈Zn₀.₂O₁.₈", "formula": "Hf28Zn7O63", "method": "Quenched from the melt with the learned potential PET-MAD, which also gave the vibrations, and relaxed with its cell in r²SCAN (our DFT code). The gap with vibrations is from one snapshot, so its difference from the gap at rest is noisy. A gap is at Γ. It passes over one filled level for every 20 anions, and up to as many empty ones that are spread over fewer than ten atoms. The optical permittivity is from r²SCAN in VASP.", "check_against_measurements": {"summary": "Barriers for holes were compared with 18 photoemission values from three groups, mostly of simple oxides on GaN. A change of insulator within one group's values was 0.63 eV off, against 1.03 eV for predicting no change, but among the metal oxides alone it was hardly better than predicting no change. Barriers for electrons failed the same check (1.6 eV off, no better than no change), and oxynitrides, the interface's own dipole and the other properties are unchecked.", "properties": {"barrier for holes": {"bar": "missed, with an error in a change of 0.63 eV, where 0.5 was allowed and predicting no change gives 1.03", "least_change_taken_as_resolved": "0.65 eV"}}, "failed": {"barrier for electrons": "an error in a change of 1.63 eV, against a bar of 0.50 and 1.60 for predicting no change"}}, "known_limit": "Against 12 measured cases on GaN and SiC, ten of this method's conduction edges were within about 0.8 eV, as often high as low. MgO's was about 3 eV too low, and that of an oxide of Al and Ti 1.5 eV too high. So a change in the barrier for electrons between insulators was no better than predicting none.", "caveats": ["By our own rule, a cell is partly crystallised if its cations' strongest Bragg peak is over half a perfect crystal's. Glassy ones have 0.15 to 0.4 of it, and some lie between.", "The hybrid's gaps of these glasses can miss those of real films by about 2 eV either way. Silica's is 9.9 eV against a measured 8.9 (Afanas'ev and Stesmans, 2000), and MgO's barriers on GaN are 2.3 eV for holes and 0.1 for electrons, against a measured 1.2 and 2.8 (Supardan and colleagues, 2019)."], "quench_ps": 15.0, "partly_crystallised": false, "density_g_cm3": 8.704, "optical_permittivity_zz": 4.139, "gap_ev": {"r2scan": 4.479, "hse06": 5.57, "dielectric_dependent_pbe0": 6.235, "dielectric_dependent_pbe0_with_vibrations": 5.877}, "cations": {"Hf": {"anions_around": 6.321, "median_bond_angstrom": 2.111}, "Zn": {"anions_around": 4.143, "median_bond_angstrom": 2.0}}, "largest_force_left_ev_angstrom": 0.037, "structure_from_learned_potential": {"lattice_angstrom": [[10.769, 0.0, 0.0], [0.0, 10.769, 0.0], [0.0, 0.0, 10.769]], "sites_fractional": [["O", 0.6501, 0.8648, 0.6705], ["O", 0.424, 0.6686, 0.6678], ["O", 0.7913, 0.2401, 0.4617], ["O", 0.581, 0.0379, 0.4033], ["Hf", 0.1531, 0.4505, 0.5639], ["Zn", 0.3213, 0.1502, 0.2085], ["O", 0.0345, 0.1991, 0.2662], ["Hf", 0.3907, 0.2851, 0.5131], ["Hf", 0.0968, 0.4774, 0.9244], ["O", 0.4023, 0.7049, 0.9194], ["O", 0.6716, 0.7102, 0.9289], ["Hf", 0.8497, 0.4173, 0.5125], ["O", 0.8756, 0.9383, 0.7107], ["O", 0.5903, 0.9697, 0.1529], ["O", 0.837, 0.6834, 0.1314], ["Hf", 0.6199, 0.294, 0.773], ["O", 0.4238, 0.9102, 0.7459], ["O", 0.8055, 0.9573, 0.4843], ["Hf", 0.0442, 0.0681, 0.1308], ["Zn", 0.3897, 0.5778, 0.0368], ["O", 0.9838, 0.5536, 0.5505], ["O", 0.0697, 0.6722, 0.9352], ["Hf", 0.2827, 0.9484, 0.8848], ["O", 0.4832, 0.2271, 0.8779], ["Hf", 0.5509, 0.0053, 0.5864], ["Hf", 0.1129, 0.1571, 0.729], ["Zn", 0.665, 0.1827, 0.3453], ["O", 0.6561, 0.6367, 0.6843], ["Hf", 0.7645, 0.553, 0.8287], ["O", 0.8869, 0.477, 0.315], ["O", 0.2344, 0.9923, 0.5517], ["O", 0.7073, 0.5301, 0.4649], ["O", 0.158, 0.5236, 0.7367], ["Hf", 0.5363, 0.5495, 0.5623], ["Hf", 0.3052, 0.8319, 0.5945], ["Hf", 0.0425, 0.3875, 0.2772], ["Zn", 0.2936, 0.6223, 0.7938], ["O", 0.5038, 0.616, 0.3948], ["Hf", 0.9984, 0.7643, 0.0822], ["O", 0.6242, 0.4469, 0.877], ["O", 0.2935, 0.4477, 0.9413], ["Zn", 0.8879, 0.2837, 0.9159], ["Hf", 0.7172, 0.8348, 0.0778], ["Hf", 0.5458, 0.7607, 0.7942], ["Hf", 0.0409, 0.686, 0.4318], ["O", 0.1422, 0.9064, 0.0603], ["O", 0.6507, 0.4988, 0.175], ["O", 0.6705, 0.9644, 0.9362], ["O", 0.8776, 0.6902, 0.7466], ["O", 0.8793, 0.9238, 0.1599], ["O", 0.0709, 0.9684, 0.3107], ["O", 0.2775, 0.1195, 0.8141], ["O", 0.4594, 0.8606, 0.4905], ["O", 0.7802, 0.4053, 0.6891], ["O", 0.3823, 0.4952, 0.1906], ["Hf", 0.5312, 0.369, 0.2036], ["Hf", 0.4954, 0.8945, 0.3003], ["O", 0.0915, 0.9873, 0.8189], ["O", 0.9305, 0.1286, 0.0034], ["Hf", 0.7377, 0.6096, 0.287], ["O", 0.2288, 0.7147, 0.4706], ["O", 0.5227, 0.3161, 0.3774], ["O", 0.9192, 0.1751, 0.7564], ["O", 0.1959, 0.1603, 0.0726], ["O", 0.9075, 0.4567, 0.9073], ["O", 0.5212, 0.3773, 0.6309], ["O", 0.9034, 0.8625, 0.9396], ["O", 0.0158, 0.8003, 0.5829], ["O", 0.4223, 0.2498, 0.1012], ["O", 0.6813, 0.1227, 0.6753], ["O", 0.3393, 0.4772, 0.5077], ["O", 0.6468, 0.2184, 0.169], ["O", 0.72, 0.1956, 0.9112], ["O", 0.6412, 0.7689, 0.2438], ["O", 0.8538, 0.734, 0.4099], ["O", 0.4047, 0.0163, 0.9988], ["Hf", 0.0226, 0.81, 0.7807], ["Hf", 0.332, 0.602, 0.3382], ["O", 0.0817, 0.4408, 0.1067], ["O", 0.0305, 0.1109, 0.557], ["O", 0.2195, 0.2812, 0.6168], ["O", 0.3293, 0.9958, 0.2904], ["Hf", 0.8333, 0.0321, 0.8706], ["O", 0.439, 0.1423, 0.6085], ["Hf", 0.8106, 0.7908, 0.5993], ["Hf", 0.1533, 0.0932, 0.4208], ["Zn", 0.8845, 0.9102, 0.3348], ["Hf", 0.8464, 0.1075, 0.5837], ["O", 0.1174, 0.2934, 0.8642], ["O", 0.1506, 0.5173, 0.3685], ["O", 0.272, 0.2321, 0.3698], ["O", 0.079, 0.727, 0.247], ["Hf", 0.5702, 0.1144, 0.0237], ["O", 0.0249, 0.3406, 0.4766], ["O", 0.2135, 0.7939, 0.7624], ["Zn", 0.2178, 0.8614, 0.2247], ["Hf", 0.3042, 0.2558, 0.9443], ["O", 0.3645, 0.7577, 0.2404]]}, "structure_after_r2scan": {"lattice_angstrom": [[10.743, 0.017, 0.376], [0.017, 10.811, -0.078], [0.376, -0.078, 10.63]], "sites_fractional": [["O", 0.642, 0.841, 0.6526], ["O", 0.4122, 0.6778, 0.6587], ["O", 0.79, 0.2549, 0.4645], ["O", 0.59, 0.0397, 0.3922], ["Hf", 0.1569, 0.4535, 0.5626], ["Zn", 0.323, 0.1539, 0.2028], ["O", 0.0377, 0.1971, 0.2745], ["Hf", 0.3952, 0.2826, 0.5117], ["Hf", 0.0888, 0.4711, 0.9237], ["O", 0.396, 0.6897, 0.9177], ["O", 0.6577, 0.7132, 0.9455], ["Hf", 0.8508, 0.4327, 0.5223], ["O", 0.8662, 0.9379, 0.7104], ["O", 0.5858, 0.968, 0.1422], ["O", 0.8368, 0.6866, 0.1354], ["Hf", 0.619, 0.2968, 0.7737], ["O", 0.4188, 0.9088, 0.7454], ["O", 0.7961, 0.9679, 0.4905], ["Hf", 0.0395, 0.0693, 0.1359], ["Zn", 0.438, 0.5305, 0.9898], ["O", 0.9884, 0.5624, 0.5532], ["O", 0.0599, 0.6679, 0.9323], ["Hf", 0.2728, 0.9519, 0.8894], ["O", 0.4781, 0.2157, 0.8647], ["Hf", 0.5623, 0.0018, 0.5783], ["Hf", 0.1116, 0.1534, 0.7216], ["Zn", 0.6721, 0.19, 0.3417], ["O", 0.6155, 0.6078, 0.7287], ["Hf", 0.7484, 0.5571, 0.8501], ["O", 0.8915, 0.4838, 0.3285], ["O", 0.2268, 0.996, 0.5646], ["O", 0.7172, 0.5664, 0.4965], ["O", 0.1542, 0.5264, 0.7364], ["Hf", 0.5284, 0.5511, 0.5693], ["Hf", 0.3026, 0.833, 0.5954], ["Hf", 0.0454, 0.3858, 0.2838], ["Zn", 0.2824, 0.628, 0.7986], ["O", 0.5247, 0.6041, 0.3846], ["Hf", 0.9996, 0.7635, 0.0869], ["O", 0.6013, 0.4423, 0.9164], ["O", 0.2909, 0.4402, 0.9294], ["Zn", 0.8755, 0.2882, 0.9339], ["Hf", 0.7215, 0.8382, 0.0748], ["Hf", 0.5352, 0.7636, 0.8039], ["Hf", 0.0528, 0.6859, 0.4251], ["O", 0.1441, 0.9064, 0.0545], ["O", 0.6808, 0.488, 0.1869], ["O", 0.6804, 0.9649, 0.9277], ["O", 0.8561, 0.6896, 0.7486], ["O", 0.8848, 0.9292, 0.1622], ["O", 0.0723, 0.9628, 0.31], ["O", 0.2683, 0.1154, 0.8117], ["O", 0.4582, 0.8673, 0.4869], ["O", 0.7714, 0.4123, 0.7046], ["O", 0.4072, 0.4963, 0.1739], ["Hf", 0.5491, 0.3667, 0.1893], ["Hf", 0.4958, 0.9002, 0.2982], ["O", 0.0657, 0.9908, 0.8217], ["O", 0.9266, 0.1376, 0.0165], ["Hf", 0.7305, 0.6177, 0.3002], ["O", 0.2352, 0.7141, 0.4665], ["O", 0.528, 0.3192, 0.3678], ["O", 0.9169, 0.1804, 0.7534], ["O", 0.1979, 0.1544, 0.0709], ["O", 0.8972, 0.4594, 0.9155], ["O", 0.5183, 0.3761, 0.6337], ["O", 0.8972, 0.857, 0.9451], ["O", 0.0196, 0.8005, 0.5835], ["O", 0.427, 0.25, 0.0915], ["O", 0.6728, 0.1306, 0.6712], ["O", 0.3464, 0.4792, 0.5027], ["O", 0.6517, 0.2088, 0.1584], ["O", 0.7177, 0.1982, 0.906], ["O", 0.6466, 0.7803, 0.2538], ["O", 0.8672, 0.7425, 0.4036], ["O", 0.4048, 0.0061, 0.9921], ["Hf", 0.0119, 0.8054, 0.7818], ["Hf", 0.3515, 0.5969, 0.3272], ["O", 0.0772, 0.4317, 0.1073], ["O", 0.0311, 0.1146, 0.5491], ["O", 0.2214, 0.2862, 0.6174], ["O", 0.3234, 0.9977, 0.2894], ["Hf", 0.8496, 0.0364, 0.8733], ["O", 0.4382, 0.1324, 0.5901], ["Hf", 0.817, 0.7943, 0.5942], ["Hf", 0.1654, 0.082, 0.4153], ["Zn", 0.8849, 0.9152, 0.3381], ["Hf", 0.8467, 0.1209, 0.5807], ["O", 0.1105, 0.2909, 0.8626], ["O", 0.1622, 0.5136, 0.3625], ["O", 0.2757, 0.2319, 0.3705], ["O", 0.0935, 0.7196, 0.236], ["Hf", 0.5681, 0.1087, 0.0143], ["O", 0.0223, 0.347, 0.4883], ["O", 0.2047, 0.7999, 0.7695], ["Zn", 0.2275, 0.8556, 0.2116], ["Hf", 0.3009, 0.2538, 0.9385], ["O", 0.3755, 0.7588, 0.2424]]}, "run_times": ["r²SCAN and HSE06 on the channel's crystal in our DFT code (4 atoms): 11 s on 16 vCPUs (Intel Xeon).", "melt, quench and vibrations of the glass with PET-MAD, 6 runs (98 atoms): 1,571 to 3,430 s each on 4 vCPUs (AMD EPYC).", "r²SCAN relaxation of the glass in our DFT code, 6 runs (98 atoms): 182 to 268 s each on 16 vCPUs (AMD EPYC, Intel Xeon).", "levels of the glass in our DFT code, once with HSE06 and twice with dielectric-dependent PBE0, 6 runs (98 atoms): 404 to 908 s each on 16 vCPUs (AMD EPYC, Intel Xeon).", "melt and quench of the insulator on the channel with PET-MAD, 10 runs (289 atoms): 1,062 to 3,374 s each on 16 vCPUs (AMD EPYC, Intel Xeon).", "r²SCAN relaxation of the stack in our DFT code, 10 runs (379 atoms): 439 to 1,462 s each on 16 vCPUs (AMD EPYC, Intel Xeon)."]}